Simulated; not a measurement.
{"material": "amorphous Hf₅₅Y₄₀Ba₅ oxide", "family": "amorphous high-κ oxides", "design": {"base": "Hf", "second": "Y", "second_percent": 40, "third": "Ba", "third_percent": 5, "fourth": null, "fourth_percent": 0, "nitrogen": 0}, "nominal_atomic_percent": {"Ba": 1.82, "Hf": 20.0, "O": 63.64, "Y": 14.55}, "method": "One cell of this glass, which learned potentials quenched from the melt and DFT then relaxed. One cell's values scatter about the glass's. Springs kept the hot anions from pairing. So fast a quench leaves more disorder than a real glass has, and the composition may really crystallise or unmix. VASP then calculated the cells in r²SCAN+rVV10 at one k-point, without spin. A cell counts as relaxed if no force is over 0.15 eV/Å. A learned potential proposes how the ions follow a strain or a field, and directions in which it slides are pinned. That can leave one cell's modulus a fifth too high. The moduli are Voigt's averages, an upper bound. Neighbours are counted within 1.32 times the cation's usual distance to its three nearest anions, and their means are over the cations. The mean bond length averages each kind of bond's median. The formation energy is from the elements' crystals and molecules, whose runs had their own cutoff and k-meshes, with no correction. The electrons' responses are plain r²SCAN's. The spectrum is of independent electrons on a finer mesh, with the empty bands raised by HSE06's shift. Tauc's line is fitted where α is 30,000 to 200,000 per cm, and no gap is given where it ends well below the cells' lowest transitions. The index is at 633 nm, from ε∞ in a finite field, with that spectrum's dispersion.", "check_against_measurements": {"summary": "Against measurements on dense films and bulk glasses of oxides and oxynitrides, this method's mean error, and its root-mean-square error in a change, were: density 1% low and 5% (45 cases); Young's modulus 18% low and 21% (29 cases); index 1% high and 3% (34 cases); dielectric constant κ 3% low and 37% (76 cases); Tauc gap 13% low and 23% (31 cases, and 1 with no value). Over amorphous materials of all sorts, they were 1% high and 2% for 50 bond lengths, and 1% high and 13% for 53 coordination numbers. No formation energy or thermal conductivity was compared.", "properties": {"density": {"bar": "met", "least_change_taken_as_resolved": "12%"}, "Young's modulus": {"bar": "missed, with an error in a change of 21% (23% among films), against a bar of 11% and 64% for predicting no change", "least_change_taken_as_resolved": "26%"}, "refractive index": {"bar": "missed, with an error in a change of 4.1% among films, against a bar of 3.5% and 19% for predicting no change", "least_change_taken_as_resolved": "7%"}, "dielectric constant κ": {"bar": "missed, with an error in a change of 37% (45% among films), against a bar of 15% and 90% for predicting no change", "least_change_taken_as_resolved": "57%"}, "Tauc gap": {"bar": "missed, with an error in a change of 23%, against a bar of 9% and 39% for predicting no change", "least_change_taken_as_resolved": "26%"}, "mean bond length": {"bar": "missed, with an error in a change of 2.7% among films, against a bar of 2% and 22% for predicting no change", "least_change_taken_as_resolved": "4%"}, "mean coordination number": {"bar": "missed, with an error in a change of 13% (15% among films), against a bar of 10% and 69% for predicting no change", "least_change_taken_as_resolved": "17%"}}}, "atoms_in_the_cell": {"Ba": 2, "Hf": 20, "O": 63, "Y": 14}, "density_g_per_cm3": 7.641, "youngs_modulus_gpa": 123.173, "mean_coordination": 6.556, "mean_bond_length_angstrom": 2.239, "formation_energy_ev_per_atom": -3.794, "bulk_modulus_gpa": 117.894, "shear_modulus_gpa": 46.45, "failures": [], "structure_from_the_learned_potential": {"cubic_cell_side_angstrom": 10.997, "positions_angstrom": {"Ba": [[2.107, 8.347, 6.883], [2.856, 7.552, 10.807]], "Hf": [[7.746, 1.402, 8.662], [7.171, 9.271, 7.01], [4.651, 10.863, 8.919], [7.198, 5.417, 5.565], [9.547, 7.162, 4.206], [6.998, 3.71, 0.282], [7.059, 6.702, 1.531], [1.734, 0.15, 10.208], [5.568, 2.381, 6.923], [4.291, 0.888, 1.065], [4.596, 7.618, 3.707], [0.315, 4.894, 6.028], [9.561, 7.217, 7.569], [4.484, 10.99, 4.944], [1.571, 6.548, 3.116], [10.088, 10.491, 8.561], [1.87, 10.179, 3.144], [9.94, 6.302, 10.91], [1.339, 3.405, 0.71], [5.913, 6.666, 8.864]], "O": [[7.985, 2.628, 1.832], [6.044, 9.567, 5.288], [2.917, 4.465, 10.92], [2.959, 6.727, 4.714], [5.492, 10.74, 10.783], [7.599, 2.683, 7.123], [8.507, 0.015, 9.859], [0.181, 10.989, 2.43], [0.301, 7.663, 10.767], [3.653, 3.115, 7.273], [0.404, 6.572, 4.754], [10.871, 10.389, 10.589], [2.712, 10.592, 1.077], [10.739, 8.968, 7.396], [2.722, 0.82, 4.275], [8.514, 0.652, 4.247], [9.356, 8.95, 3.408], [0.608, 2.002, 10.464], [5.329, 2.685, 0.943], [8.403, 5.152, 0.83], [1.726, 4.653, 2.469], [7.725, 3.705, 4.52], [1.052, 0.236, 8.279], [10.793, 2.794, 1.981], [8.515, 8.685, 8.7], [5.696, 8.819, 8.526], [1.47, 8.358, 2.228], [4.106, 6.08, 8.435], [9.741, 1.583, 8.169], [3.012, 9.738, 9.329], [5.367, 0.44, 2.798], [0.202, 1.229, 5.42], [6.125, 4.796, 9.781], [6.362, 0.106, 7.737], [0.479, 3.472, 7.436], [6.087, 4.985, 1.752], [4.556, 3.739, 3.919], [10.459, 6.436, 2.37], [7.153, 6.822, 7.266], [2.758, 2.282, 1.756], [8.341, 10.412, 1.355], [8.741, 8.29, 5.816], [8.61, 7.78, 0.659], [5.587, 6.398, 4.909], [5.697, 2.106, 8.964], [8.369, 2.712, 10.171], [10.4, 3.702, 4.59], [6.219, 8.208, 2.571], [8.683, 10.74, 6.953], [3.712, 9.378, 3.924], [1.068, 9.431, 4.777], [6.099, 7.338, 10.814], [1.937, 3.917, 5.286], [0.426, 6.356, 7.434], [5.794, 1.474, 5.188], [7.976, 6.15, 3.55], [3.432, 1.33, 10.002], [9.29, 5.815, 9.09], [3.653, 6.65, 2.221], [5.817, 4.363, 6.582], [9.243, 5.737, 6.005], [3.861, 0.35, 6.882], [0.081, 4.671, 10.81]], "Y": [[10.129, 10.222, 5.171], [1.213, 2.496, 3.714], [4.169, 3.838, 9.313], [7.349, 10.128, 3.246], [7.304, 9.35, 10.591], [9.243, 4.223, 2.784], [10.218, 3.535, 9.133], [9.589, 1.156, 0.907], [9.138, 2.154, 5.682], [3.885, 4.882, 5.631], [3.977, 4.387, 1.954], [6.297, 2.529, 3.334], [10.414, 9.018, 1.377], [1.814, 1.722, 6.843]]}}, "structure_relaxed_by_dft": {"cubic_cell_side_angstrom": 10.984, "positions_angstrom": {"Ba": [[2.11, 8.351, 6.874], [2.858, 7.518, 10.78]], "Hf": [[7.745, 1.379, 8.657], [7.167, 9.256, 6.998], [4.651, 10.832, 8.897], [7.194, 5.421, 5.561], [9.543, 7.153, 4.192], [6.99, 3.702, 0.288], [7.053, 6.69, 1.541], [1.737, 0.158, 10.178], [5.575, 2.385, 6.921], [4.282, 0.892, 1.052], [4.592, 7.619, 3.717], [0.318, 4.886, 6.007], [9.553, 7.205, 7.56], [4.478, 10.983, 4.932], [1.577, 6.551, 3.104], [10.082, 10.465, 8.559], [1.869, 10.179, 3.131], [9.925, 6.303, 10.905], [1.335, 3.413, 0.708], [5.908, 6.639, 8.848]], "O": [[7.962, 2.617, 1.83], [6.028, 9.544, 5.28], [2.919, 4.488, 10.917], [2.957, 6.727, 4.715], [5.482, 10.724, 10.773], [7.607, 2.69, 7.134], [8.494, 10.984, 9.861], [0.174, 0.009, 2.437], [0.293, 7.672, 10.733], [3.655, 3.113, 7.272], [0.414, 6.573, 4.746], [10.866, 10.394, 10.584], [2.699, 10.592, 1.075], [10.726, 8.951, 7.373], [2.708, 0.823, 4.289], [8.492, 0.663, 4.242], [9.335, 8.941, 3.404], [0.63, 2.014, 10.427], [5.307, 2.689, 0.917], [8.389, 5.144, 0.83], [1.716, 4.647, 2.474], [7.724, 3.706, 4.522], [1.06, 0.221, 8.254], [10.77, 2.799, 1.957], [8.512, 8.677, 8.686], [5.697, 8.803, 8.52], [1.46, 8.362, 2.219], [4.096, 6.074, 8.412], [9.742, 1.553, 8.191], [3.011, 9.715, 9.317], [5.337, 0.45, 2.8], [0.195, 1.22, 5.408], [6.117, 4.775, 9.758], [6.363, 0.095, 7.722], [0.402, 3.435, 7.382], [6.083, 4.964, 1.764], [4.556, 3.745, 3.938], [10.456, 6.435, 2.358], [7.165, 6.817, 7.26], [2.759, 2.286, 1.754], [8.329, 10.392, 1.354], [8.733, 8.28, 5.807], [8.594, 7.769, 0.675], [5.586, 6.402, 4.919], [5.695, 2.081, 8.948], [8.366, 2.696, 10.171], [10.401, 3.703, 4.563], [6.196, 8.202, 2.561], [8.675, 10.735, 6.95], [3.7, 9.374, 3.915], [1.062, 9.41, 4.76], [6.093, 7.302, 10.798], [1.944, 3.892, 5.298], [0.432, 6.331, 7.431], [5.8, 1.468, 5.191], [7.964, 6.151, 3.537], [3.436, 1.333, 9.985], [9.26, 5.816, 9.085], [3.639, 6.651, 2.228], [5.824, 4.369, 6.596], [9.241, 5.732, 5.987], [3.864, 0.348, 6.882], [0.081, 4.678, 10.792]], "Y": [[10.117, 10.211, 5.163], [1.206, 2.491, 3.7], [4.158, 3.81, 9.32], [7.334, 10.115, 3.241], [7.283, 9.327, 10.584], [9.226, 4.208, 2.779], [10.192, 3.534, 9.122], [9.564, 1.16, 0.883], [9.14, 2.157, 5.687], [3.882, 4.889, 5.659], [3.967, 4.381, 1.965], [6.291, 2.529, 3.343], [10.396, 9.026, 1.378], [1.818, 1.721, 6.811]]}}, "run_times": ["melt and quench on the learned potential PET-MAD-S 1.6 (with VASP's single points, to correct its pressure), 6 runs (96 to 102 atoms): 6,991 to 13,903 s each on 4 vCPUs (AMD EPYC).", "r²SCAN+rVV10 relaxation in VASP, 6 runs (96 to 102 atoms): 314 to 1,341 s each on 16 vCPUs (AMD EPYC, Intel Xeon).", "r²SCAN response to a field in VASP, 4 runs (96 to 102 atoms): 1,652 to 3,046 s each on 16 vCPUs (AMD EPYC).", "r²SCAN+rVV10 force constants in VASP, 4 runs (96 to 102 atoms): 759 to 1,175 s each on 16 vCPUs (AMD EPYC).", "r²SCAN+rVV10 elastic constants in VASP, 6 runs (96 to 102 atoms): 812 to 1,755 s each on 16 vCPUs (AMD EPYC, Intel Xeon).", "HSE06 levels in VASP, 4 runs (96 to 102 atoms): 264 to 490 s each on 16 vCPUs (AMD EPYC, Intel Xeon).", "r²SCAN optical spectrum in VASP, 4 runs (96 to 102 atoms): 691 to 968 s each on 16 vCPUs (AMD EPYC, Intel Xeon)."]}